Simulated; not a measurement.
{"formula": "Ru5PtGa6", "space_group": "Immm", "property": "plasma frequency and Fermi velocity", "method": {"name": "r²SCAN", "program": "The DFT code and BoltzTraP2 26.3.1", "known_error": "In our tests on 28 metals, its plasma frequencies missed the measured ones by 13% in the median and were mostly too high, most of all in the magnets Fe and FeSn, at 1.7 and 2.6 times the measured."}, "notes": ["BoltzTraP2 interpolated the bands from 12926 irreducible k-points. The sums over the Fermi surface are at 300 K, without spin–orbit coupling. The plasma frequency is Drude's, unscreened. All electrons are taken to have one mean free path λ, which isn't calculated. Correlations that make electrons heavier are left out."], "values": {"plasma_frequency_eV": 5.35, "rms_fermi_velocity_1e5_m_per_s": 5.61, "resistivity_times_mean_free_path_1e-16_ohm_m2": 11.0, "lowest_plasma_frequency_eV": 5.01, "highest_plasma_frequency_eV": 5.77, "resistivity_times_mean_free_path_along_best_axis_1e-16_ohm_m2": 9.95, "resistivity_times_mean_free_path_along_worst_axis_1e-16_ohm_m2": 12.2}, "structure": {"cell": {"a": 4.252, "b": 6.019, "c": 12.764}, "sites": [["Ru", "2a", 0, 0, 0], ["Ru", "4i", 0, 0, 0.341], ["Ru", "4j", 0.5, 0, 0.1693], ["Pt", "2d", 0.5, 0, 0.5], ["Ga", "4h", 0, 0.2625, 0.5], ["Ga", "8l", 0, 0.2436, 0.1705]], "relaxed_in": "r²SCAN", "starting_structure": "a calculated one from the Alexandria database"}, "ground_state": {"method": "r²SCAN", "program": "dft", "energy_above_hull_meV_per_atom": 0, "magnetic_order": "none"}, "notes_on_the_results": {"notes": ["The plasma frequency is 5.77 eV along a, 5.24 along b and 5.01 along c, with a root mean square of 5.35. On their own k-mesh, these sums have 0.47 states per eV and atom at the Fermi level.", "The resistivity times λ is 9.95 × 10⁻¹⁶ Ω m² along a, 11.0 along b and 12.2 along c, with a harmonic mean of 11.0."]}, "run_times": {"this_property": ["r²SCAN single point with band energies, 24 runs (12 atoms, 243 k-points): from 11 s (bands at 93 k-points) to 45 s (bands at 1,292 k-points) on 16 vCPUs (AMD EPYC), summing to 12 min.", "BoltzTraP2, band interpolation and Boltzmann transport, 4 runs (12 atoms, 8 bands): from 8 s (93 irreducible k-points) to 22 s (1,455 irreducible k-points) on 4 vCPUs (AMD EPYC), summing to 49 s.", "BoltzTraP2, band interpolation and Boltzmann transport, 2 runs (12 atoms, 8 bands): 77 s (4,232 irreducible k-points) and 19 min (12,926 irreducible k-points) on 32 vCPUs (AMD EPYC).", "Together these used 14 vCPU-hours."]}}